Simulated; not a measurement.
{"material": "amorphous SiO₂/largely crystalline HfO₂ with an oxide layer of 75% B and 25% Hg", "family": "dipole layers between amorphous silica and largely crystalline hafnia", "design": {"dopant": "Hg", "codopant": "B", "share": 75}, "added_cations_1e14_per_cm2": {"B": 5.44, "Hg": 1.81}, "method": "Learned potentials made this structure. NEP89 quenched the two films, and PET-MAD relaxed them, and then, with every mass set to 25 u, melted the middle of the stack at 5000 K, held it at 3200 K for 4.5 ps, cooled it to 1400 K in 9 ps and then to 100 K, and relaxed it. r²SCAN at 500 eV (PAW, Γ point, dipole correction) then relaxed it for up to 12 steps, towards 0.12 eV/Å. Atoms tagged 0 stayed where the potentials put them, and those tagged 2 moved as one body. The undoped stacks' and crystalline oxides' values were calculated beforehand in the DFT code, with the same PAW files. A threshold shift is the vacuum step of a blank, which is the same stack with a layer of HfO₂, less this stack's.", "check_against_measurements": "This method missed its check: for six elements, differences between mean shifts were 0.32 V off, where 0.25 was allowed and predicting no change gives 0.44. That supports a large change's direction, and not its size. The other quantities are unchecked. No measured shift was compared for B. No measured shift was compared for Hg.", "limits": "There is no silicon channel, gate metal or fixed charge, and the layer was put at the interface by hand. The potentials have no explicit long-range electrostatics. PET-MAD's energies favour large dipoles more than r²SCAN's do, so it probably exaggerates differences between layers. The slab's free faces can set its gap. The melt's height is fixed by an assumed volume for each oxide, which the added thickness mostly repeats.", "note": "This is one small glass. Its step scatters from glass to glass by 0.6 to 1.2 V, depending on the layer, so only the mean of many is a prediction. A state's shares are as the DFT code divides it among the atoms, and another division would give other shares.", "zero_of_the_shifts": "The blank only adds HfO₂ to HfO₂, which should shift nothing, yet its vacuum step lies 0.26 ± 0.05 V from that of the stack with no layer, for an unknown cause. So the zero of these shifts is unsure by about that much, and those from the blank were mostly more negative than the measured ones.", "threshold_shift_of_all_cells_V": {"mean": -0.563, "standard_error": 0.1, "cells": 96, "mean_from_the_stack_with_no_layer": -0.303}, "r2SCAN": {"vacuum_step_hafnia_less_silica_eV": -0.597, "slab_gap_eV": 1.191, "highest_filled_state_shares": {"O": 0.92, "Si": 0.0, "Hf": 0.07, "B": 0.0, "Hg": 0.0}, "lowest_empty_state_shares": {"O": 0.47, "Si": 0.0, "Hf": 0.03, "B": 0.02, "Hg": 0.48}, "threshold_shift_V": -1.406, "largest_force_left_eV_per_angstrom": 1.072, "dopants": {"B": {"effective_coordination_number": 3.13, "oxygen_bond_angstrom": 1.386, "share_of_its_oxygens_on_Si": 0.29, "share_of_its_oxygens_on_Hf": 0.65}, "Hg": {"effective_coordination_number": 3.44, "oxygen_bond_angstrom": 2.232, "share_of_its_oxygens_on_Si": 0.0, "share_of_its_oxygens_on_Hf": 0.86}}, "Si_O_Si_bridges": 41, "oxygens_on_one_Si": 14, "O_O_bonds": 0}, "structure_from_the_learned_potentials": {"cell_angstrom": [10.5, 10.5, 30.0], "elements": "O O Si O Si Si Si O O O O Si O O O O O O O Si O Si O Si O Si Si O O Si O Si O O O O O Si O O Si O Si Si O O Si O O O O Si Si O O O Si O Si O O O O O O O O Si O Si Si O Hf O O Hf O Hf O O Hf O Hf O O O O O Hf Hf O O Hf O O O O Hf O O Hf O O O O O O O Hf Hf O O O O Hf O Hf O Hf Hf O O Hf Hf Hf O O Hf O O Hf O Hf O O O O Hf O Hf O O O O O B B B O O B O Hg O B Hg O O O O O B O", "tags": "0111000110110110100101010110110110111100010001011111101100011000100111012211111112222121122112112121121111221221212222211222112122222111221121211111111111111111111", "positions_angstrom": [[1.367, 3.552, 9.493], [10.403, 4.719, 11.085], [6.787, 5.023, 10.011], [5.256, 7.356, 13.092], [2.68, 0.043, 7.698], [1.785, 3.06, 7.996], [7.221, 2.867, 6.382], [8.106, 9.194, 17.183], [8.994, 9.239, 11.462], [1.906, 1.447, 7.93], [6.279, 9.422, 11.822], [4.891, 8.743, 12.323], [5.672, 4.278, 9.085], [2.236, 8.167, 14.242], [1.424, 5.18, 18.154], [3.459, 10.0, 9.044], [2.007, 3.317, 11.975], [0.466, 3.497, 7.071], [2.461, 7.602, 9.023], [9.987, 8.258, 20.852], [6.526, 1.433, 5.98], [2.701, 7.784, 15.747], [8.234, 2.994, 7.734], [7.605, 9.971, 11.036], [9.153, 5.465, 7.004], [5.317, 5.854, 12.458], [9.003, 1.711, 12.366], [6.089, 9.77, 7.214], [7.853, 1.018, 11.449], [9.348, 8.563, 16.387], [8.081, 5.749, 9.322], [0.074, 8.862, 11.321], [10.258, 2.109, 11.38], [5.876, 3.805, 6.594], [1.933, 0.324, 14.426], [0.086, 7.275, 11.617], [5.918, 6.045, 10.942], [0.742, 3.35, 10.966], [10.291, 7.312, 8.317], [7.688, 7.738, 7.792], [4.943, 3.433, 7.905], [10.417, 8.096, 17.512], [8.811, 6.591, 8.125], [9.366, 3.856, 6.851], [3.839, 0.305, 6.55], [3.868, 8.294, 11.141], [5.399, 0.698, 6.946], [0.145, 4.91, 16.162], [8.941, 5.585, 12.936], [3.838, 5.196, 12.366], [3.92, 9.767, 13.122], [10.414, 5.82, 12.267], [7.84, 4.411, 12.628], [5.242, 8.067, 9.004], [7.518, 4.042, 11.068], [8.759, 1.356, 20.824], [3.756, 8.474, 9.576], [8.5, 3.417, 5.462], [6.584, 8.789, 8.382], [2.843, 3.743, 14.376], [1.241, 5.51, 13.161], [1.533, 9.385, 7.401], [3.312, 3.668, 7.695], [7.314, 9.8, 9.43], [6.787, 0.112, 19.169], [0.505, 9.265, 9.794], [5.182, 1.82, 8.137], [2.305, 9.602, 13.471], [8.415, 2.995, 13.168], [2.504, 4.489, 12.978], [1.046, 8.33, 8.58], [1.205, 9.554, 12.26], [8.435, 9.671, 23.004], [4.937, 0.606, 24.531], [3.693, 3.661, 16.581], [1.399, 8.777, 18.633], [3.053, 9.952, 19.149], [2.922, 5.094, 19.496], [10.238, 6.921, 20.072], [9.179, 4.814, 18.18], [9.91, 3.166, 17.146], [10.182, 5.539, 22.722], [1.43, 4.42, 23.008], [3.185, 0.283, 22.719], [3.183, 5.53, 22.713], [8.508, 2.018, 18.113], [10.185, 0.288, 22.711], [8.216, 3.817, 15.987], [10.114, 4.88, 19.935], [6.685, 7.006, 24.104], [1.433, 0.605, 24.532], [8.299, 4.716, 20.798], [1.485, 0.556, 16.349], [1.43, 3.047, 24.482], [3.35, 1.272, 16.877], [4.31, 7.573, 15.871], [4.93, 3.048, 24.486], [8.129, 5.751, 16.626], [3.182, 3.004, 22.526], [4.317, 5.388, 15.078], [7.276, 1.885, 19.692], [8.432, 5.858, 24.538], [4.88, 4.441, 20.868], [1.524, 2.599, 16.863], [1.647, 1.292, 20.9], [1.478, 4.767, 20.863], [10.183, 8.261, 22.525], [6.684, 8.26, 22.521], [6.469, 5.589, 19.895], [10.184, 7.009, 24.11], [4.934, 5.857, 24.527], [4.61, 6.107, 19.01], [10.185, 3.012, 22.524], [2.492, 7.323, 19.445], [3.185, 7.003, 24.101], [3.184, 8.256, 22.517], [10.185, 1.755, 24.106], [6.686, 0.287, 22.714], [6.685, 1.753, 24.109], [3.524, 0.888, 20.491], [0.64, 9.361, 20.508], [8.435, 0.605, 24.532], [1.434, 9.67, 23.003], [3.184, 1.753, 24.11], [10.49, 1.179, 19.914], [4.708, 9.783, 20.962], [8.433, 8.3, 24.477], [4.327, 8.214, 19.647], [4.933, 8.298, 24.475], [8.436, 3.047, 24.479], [4.933, 4.415, 23.007], [6.685, 5.534, 22.716], [8.434, 4.422, 23.009], [2.297, 9.069, 16.697], [0.558, 0.21, 18.168], [7.476, 6.604, 18.407], [1.436, 8.299, 24.476], [4.935, 9.669, 23.003], [5.239, 1.981, 20.444], [7.264, 8.694, 18.947], [1.436, 5.858, 24.533], [6.142, 3.639, 19.057], [6.679, 3.008, 22.528], [0.136, 3.002, 19.184], [10.013, 9.709, 15.368], [1.133, 5.526, 16.831], [4.937, 3.29, 19.892], [5.021, 6.398, 15.727], [1.962, 6.454, 16.237], [6.146, 7.547, 20.318], [9.771, 0.487, 14.835], [5.368, 8.771, 18.076], [5.548, 0.085, 16.886], [10.122, 1.506, 15.671], [2.906, 2.561, 16.864], [6.846, 2.182, 16.135], [3.602, 3.168, 19.291], [6.414, 4.917, 13.242], [8.564, 8.961, 20.66], [8.934, 7.233, 15.588], [6.283, 6.187, 16.051], [3.622, 4.278, 15.366], [9.385, 0.642, 13.539]]}, "structure_after_r2SCAN": {"cell_angstrom": [10.5, 10.5, 30.0], "elements": "O O Si O Si Si Si O O O O Si O O O O O O O Si O Si O Si O Si Si O O Si O Si O O O O O Si O O Si O Si Si O O Si O O O O Si Si O O O Si O Si O O O O O O O O Si O Si Si O Hf O O Hf O Hf O O Hf O Hf O O O O O Hf Hf O O Hf O O O O Hf O O Hf O O O O O O O Hf Hf O O O O Hf O Hf O Hf Hf O O Hf Hf Hf O O Hf O O Hf O Hf O O O O Hf O Hf O O O O O B B B O O B O Hg O B Hg O O O O O B O", "tags": "0111000110110110100101010110110110111100010001011111101100011000100111012211111112222121122112112121121111221221212222211222112122222111221121211111111111111111111", "positions_angstrom": [[1.367, 3.552, 9.493], [10.476, 4.885, 11.064], [6.764, 5.068, 10.011], [5.282, 7.531, 13.077], [2.68, 0.043, 7.698], [1.785, 3.06, 7.996], [7.221, 2.867, 6.382], [8.138, 9.673, 17.351], [8.99, 9.379, 11.477], [1.906, 1.447, 7.93], [6.238, 9.602, 11.81], [4.86, 8.91, 12.317], [5.672, 4.278, 9.085], [2.146, 8.493, 14.402], [1.445, 5.629, 18.39], [3.459, 10.0, 9.044], [2.031, 3.473, 11.991], [0.466, 3.497, 7.071], [2.461, 7.602, 9.023], [9.972, 8.708, 20.962], [6.526, 1.433, 5.98], [2.746, 8.258, 15.883], [8.234, 2.994, 7.734], [7.592, 10.086, 11.026], [9.153, 5.465, 7.004], [5.307, 6.037, 12.424], [8.949, 1.882, 12.399], [6.089, 9.77, 7.214], [7.857, 1.137, 11.449], [9.399, 9.078, 16.568], [8.081, 5.749, 9.322], [0.064, 8.986, 11.34], [10.228, 2.297, 11.458], [5.876, 3.805, 6.594], [1.929, 0.632, 14.405], [0.088, 7.418, 11.694], [5.911, 6.139, 10.906], [0.757, 3.478, 10.982], [10.291, 7.312, 8.317], [7.688, 7.738, 7.792], [4.943, 3.433, 7.905], [10.466, 8.574, 17.67], [8.811, 6.591, 8.125], [9.366, 3.856, 6.851], [3.839, 0.305, 6.55], [3.855, 8.385, 11.151], [5.399, 0.698, 6.946], [0.487, 5.295, 16.231], [8.924, 5.7, 12.913], [3.81, 5.419, 12.338], [3.866, 9.924, 13.102], [10.408, 5.946, 12.281], [7.785, 4.55, 12.666], [5.242, 8.067, 9.004], [7.473, 4.128, 11.118], [8.812, 1.785, 20.755], [3.756, 8.474, 9.576], [8.5, 3.417, 5.462], [6.584, 8.789, 8.382], [2.975, 3.999, 14.371], [1.215, 5.634, 13.21], [1.533, 9.385, 7.401], [3.312, 3.668, 7.695], [7.314, 9.8, 9.43], [6.862, 0.755, 19.169], [0.505, 9.265, 9.794], [5.182, 1.82, 8.137], [2.258, 9.852, 13.493], [8.318, 3.132, 13.226], [2.509, 4.677, 12.96], [1.046, 8.33, 8.58], [1.168, 9.735, 12.28], [8.459, 10.109, 23.117], [4.961, 1.045, 24.644], [4.002, 3.964, 16.488], [1.496, 9.281, 18.706], [3.075, 10.517, 19.356], [2.925, 5.657, 19.77], [10.116, 7.309, 20.262], [9.286, 5.427, 18.131], [9.916, 3.746, 17.058], [10.206, 5.977, 22.835], [1.454, 4.858, 23.121], [3.209, 0.721, 22.832], [3.207, 5.968, 22.826], [8.164, 2.821, 18.026], [10.209, 0.726, 22.824], [8.268, 4.519, 15.958], [10.119, 5.297, 19.958], [6.708, 7.444, 24.217], [1.456, 1.043, 24.645], [8.27, 4.986, 20.776], [1.48, 0.98, 16.319], [1.454, 3.485, 24.595], [3.541, 1.622, 16.786], [4.361, 8.051, 15.903], [4.953, 3.487, 24.599], [8.084, 6.383, 16.747], [3.206, 3.443, 22.639], [4.184, 5.88, 15.077], [7.321, 2.579, 19.861], [8.455, 6.297, 24.651], [4.877, 4.902, 20.974], [1.752, 2.998, 16.819], [1.653, 1.818, 21.014], [1.408, 5.127, 20.981], [10.207, 8.7, 22.638], [6.707, 8.698, 22.634], [6.452, 6.146, 20.133], [10.208, 7.447, 24.223], [4.958, 6.295, 24.64], [4.607, 6.662, 19.252], [10.209, 3.45, 22.637], [2.46, 7.84, 19.676], [3.208, 7.442, 24.214], [3.208, 8.694, 22.63], [10.209, 2.193, 24.219], [6.709, 0.726, 22.827], [6.708, 2.191, 24.222], [3.551, 1.408, 20.787], [0.602, 9.817, 20.537], [8.459, 1.043, 24.645], [1.458, 10.108, 23.116], [3.208, 2.192, 24.223], [10.593, 1.594, 19.965], [4.808, 10.334, 21.088], [8.457, 8.739, 24.59], [4.328, 8.7, 19.926], [4.957, 8.736, 24.588], [8.46, 3.485, 24.593], [4.957, 4.854, 23.12], [6.708, 5.973, 22.829], [8.458, 4.86, 23.122], [2.383, 9.593, 16.781], [0.642, 0.705, 18.186], [7.442, 7.118, 18.564], [1.46, 8.737, 24.589], [4.959, 10.108, 23.116], [5.235, 2.523, 20.404], [7.251, 9.163, 19.084], [1.46, 6.296, 24.646], [6.072, 4.272, 19.073], [6.703, 3.446, 22.642], [-0.002, 3.373, 19.06], [10.112, 10.245, 15.607], [1.293, 5.978, 17.052], [4.887, 3.849, 19.91], [4.96, 6.828, 15.759], [2.11, 7.011, 16.645], [6.188, 8.045, 20.517], [9.78, 0.94, 14.912], [5.364, 9.277, 18.372], [5.179, 0.988, 17.831], [10.16, 2.039, 15.643], [3.102, 2.937, 16.805], [6.382, 3.619, 16.866], [3.599, 3.776, 19.28], [6.359, 5.09, 13.262], [8.558, 9.443, 20.771], [8.963, 7.79, 15.699], [6.173, 6.483, 16.179], [3.722, 4.648, 15.295], [9.358, 0.876, 13.632]]}, "run_times": ["melt and quench of 2 cells with the learned potential PET-MAD, 64 runs (163 atoms): 2,008 to 6,392 s each on 4 vCPUs (AMD EPYC, Intel Xeon).", "r²SCAN relaxation, 120 runs (163 atoms): 135 to 1,587 s each on 16 vCPUs (AMD EPYC, Intel Xeon).", "HSE06 single point, 3 runs (163 atoms): 745 to 1,022 s each on 16 vCPUs (Intel Xeon)."]}